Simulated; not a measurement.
{"formula": "Co(O2)F2", "space_group": "P2/c", "property": "effective masses", "method": {"name": "r²SCAN+U+rVV10 without spin–orbit coupling or phonons, as the bare bands' conductivity masses, averaged over each edge's carriers at 300 K", "program": "The DFT code and BoltzTraP2 26.3.1", "known_error": "We have no test on magnets or on bands as narrow as its electrons' and holes', whose masses depend strongly on the functional and the U, and whose real carriers often hop as small polarons."}, "notes": ["The layers lie in the bc plane.", "A carrier's mass is the harmonic mean over directions.", "The distance to the next band is the least at one k-point, among the states within 0.1 eV of the edge.", "A density-of-states mass is that of one band with both spins which would hold as many carriers.", "The moments are held in their order, which a real crystal may have lost at 300 K. Another order, even of nearly the same energy, can halve or double a heavy mass.", "Values are capped at 50 mₑ. A heavier mass is only rough, and the interpolation's noise can make it far too light.", "These masses can depend strongly on the U, and with the same U two codes differed by a quarter in one of our tests. Real carriers in such a crystal may hop as small polarons, which are left out.", "The remaining notes are on the crystal's structure and ground state.", "In our tests on oxides, the gap in r²SCAN with a U missed measured ones by 0.5 eV on average, and was about as often too wide as too narrow.", "r²SCAN+U+rVV10 can choose the wrong magnetic order, or give one to a crystal that really has none."], "caution": "Some of these results are doubtful; see the notes after them.", "values": {"electron_mass_mₑ": 14, "electron_masses_by_direction_mₑ": {"along c": 7.1, "along b": 15, "along a": "over 50"}, "electron_mass_within_layers_mₑ": 9.6, "electron_density_of_states_mass_mₑ": 14, "effective_density_of_conduction_states_at_300_K_per_cm3": 1.3e+21, "distance_to_the_next_conduction_band_of_its_spin_eV": 0.0, "distance_to_the_conduction_bottom_of_the_other_spin_eV": 0.01, "hole_mass_mₑ": 39, "hole_masses_by_direction_mₑ": {"along c": 14, "along b": "over 50", "along a": "over 50"}, "hole_mass_within_layers_mₑ": 26, "hole_density_of_states_mass_mₑ": 31, "effective_density_of_valence_states_at_300_K_per_cm3": 4.3e+21, "distance_to_the_next_valence_band_of_its_spin_eV": 0.0, "distance_to_the_valence_top_of_the_other_spin_eV": 0.0}, "structure": {"cell": {"a": 7.969, "b": 3.131, "c": 5.445, "beta": 90.74}, "sites": [["Co", "2e", 0, 0.2495, 0.25], ["O", "4g", 0.4243, 0.1904, 0.2483], ["F", "4g", 0.1196, 0.2508, 0.9191]], "relaxed_in": "r²SCAN+U+rVV10 (U = 2.3 eV on Co)", "starting_structure": "a calculated one from the Alexandria database"}, "ground_state": {"method": "r²SCAN+U+rVV10", "program": "dft", "energy_above_hull_meV_per_atom": 8, "magnetic_order": "ferrimagnetic", "kind_of_order_is_decided_in_this_method": false}, "notes_on_the_results": {"notes": ["Electrons: 7.12 mₑ along c, 14.6 along b and 220 along a, with a harmonic mean of 14.0. Within the layers the mass runs from 7.12 mₑ along c to 14.6 along b, with a harmonic mean of 9.57. Their density-of-states mass, that of one band with both spins which would hold as many carriers as all their valleys do, is 14.1 mₑ. At the edge's own wavevector, the next band of its spin lies 0.09 eV higher. Among the states within 0.1 eV of the edge, that vertical distance falls to zero. The other spin's edge lies about 0.01 eV higher.", "Holes: 13.6 mₑ along c, 310 along b and 940 along a, with a harmonic mean of 38.6. Within the layers the mass runs from 13.6 mₑ along c to 310 along b, with a harmonic mean of 26.1, or 21.4 with the heavier counted as 50. Their density-of-states mass, that of one band with both spins which would hold as many carriers as all their valleys do, is 30.8 mₑ. At the edge's own wavevector, the next band of its spin lies 0.07 eV lower. Among the states within 0.1 eV of the edge, that vertical distance falls to zero. The other spin's edge lies at about the same level.", "The magnetic cell is twice as large as the crystal's primitive cell. That folds the bands, so the next band can be the same one, brought from another wavevector.", "A check of the slopes at some points suggests that the interpolation makes the holes about 7% too light.", "The remaining notes are on the crystal's structure and ground state.", "The crystal's relaxation began in space group P-1 with 5 atoms in the primitive cell, and didn't keep that symmetry.", "The crystal holds O₂ or O₃ units that are hardly reduced. They gain from oxygen's fitted energy without having reacted, so it looks more stable than it is.", "The magnetic order is undecided, since the orders that were compared may have ended in different structures or states."]}, "run_times": {"this_property": ["r²SCAN+U+rVV10 single point with band energies, 6 runs (20 atoms, 144 k-points, spin-polarised): from 27 s (bands at 98 k-points) to 3.2 min (bands at 320 k-points) on 16 vCPUs (Intel Xeon), summing to 9.4 min.", "BoltzTraP2, band interpolation and Boltzmann transport (20 atoms, 24 bands, 423 irreducible k-points): 14 s on 4 vCPUs (AMD EPYC).", "Together these used 2.5 vCPU-hours."]}}